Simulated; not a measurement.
{"formula": "SrNb4O8", "space_group": "Cm", "property": "electric field gradients and quadrupole couplings", "method": {"name": "r²SCAN", "program": "dft", "known_error": "In our tests on 74 crystals, 83 quadrupole couplings of various elements lay typically 10% from the measured ones, and within 25% four times in five, though small ones can be far off."}, "notes": ["The gradients are for atoms at rest. Vzz is the tensor's principal value of largest size. A coupling is the size of eQVzz/h, for the isotope's tabulated quadrupole moment Q (Stone, IAEA, INDC(NDS)-0833, 2021). A site's number counts its element's sites in the structure's order."], "caution": "Some of these results are doubtful; see the notes after them.", "structure": {"cell": {"a": 9.721, "b": 10.5, "c": 9.714, "beta": 95.38}, "sites": [["Sr", "2a", 0, 0, 0], ["Sr", "2a", 0.2527, 0, 0.2485], ["Sr", "2a", 0.5376, 0, 0.5321], ["Nb", "2a", 0.0282, 0, 0.5284], ["Nb", "2a", 0.2287, 0, 0.7264], ["Nb", "2a", 0.5317, 0, 0.0252], ["Nb", "2a", 0.7295, 0, 0.2256], ["Nb", "4b", 0.013, 0.215, 0.7413], ["Nb", "4b", 0.0177, 0.2835, 0.2427], ["Nb", "4b", 0.2419, 0.2841, 0.0078], ["Nb", "4b", 0.2478, 0.2156, 0.5165], ["O", "4b", 0.0829, 0.361, 0.8953], ["O", "4b", 0.0931, 0.134, 0.3926], ["O", "4b", 0.1294, 0.1776, 0.1267], ["O", "4b", 0.1373, 0.3148, 0.634], ["O", "4b", 0.1682, 0.1324, 0.8638], ["O", "4b", 0.1745, 0.3639, 0.3634], ["O", "4b", 0.3646, 0.3648, 0.1662], ["O", "4b", 0.3684, 0.1332, 0.6703], ["O", "4b", 0.3778, 0.3269, 0.8771], ["O", "4b", 0.3872, 0.1639, 0.3815], ["O", "4b", 0.3952, 0.1336, 0.0892], ["O", "4b", 0.3994, 0.3605, 0.5804]], "relaxed_in": "r²SCAN", "starting_structure": "a guess, made by putting other elements into another crystal's structure, and relaxing or resizing it with learned potentials"}, "values": {"sites": {"Sr1": {"Vzz_1e21_V_per_m2": -8.93, "asymmetry": 0.17, "isotope": "87Sr", "quadrupole_coupling_size_MHz": 65.8, "highest_NQR_line_MHz": 10.9}, "Sr2": {"Vzz_1e21_V_per_m2": -8.44, "asymmetry": 0.23, "isotope": "87Sr", "quadrupole_coupling_size_MHz": 62.2, "highest_NQR_line_MHz": 10.3}, "Sr3": {"Vzz_1e21_V_per_m2": -9.64, "asymmetry": 0.08, "isotope": "87Sr", "quadrupole_coupling_size_MHz": 71.1, "highest_NQR_line_MHz": 11.8}, "Nb1": {"Vzz_1e21_V_per_m2": 8.32, "asymmetry": 0.95, "Vzz_axis": "at 79° to its shortest bond (to O)", "isotope": "93Nb", "quadrupole_coupling_size_MHz": 64.4, "highest_NQR_line_MHz": 9.9}, "Nb2": {"Vzz_1e21_V_per_m2": 7.01, "asymmetry": 0.78, "Vzz_axis": "at 75° to its shortest bond (to O)", "isotope": "93Nb", "quadrupole_coupling_size_MHz": 54.3, "highest_NQR_line_MHz": 8.59}, "Nb3": {"Vzz_1e21_V_per_m2": 8.18, "asymmetry": 0.97, "isotope": "93Nb", "quadrupole_coupling_size_MHz": 63.3, "highest_NQR_line_MHz": 9.7}, "Nb4": {"Vzz_1e21_V_per_m2": -6.84, "asymmetry": 0.91, "Vzz_axis": "along b", "isotope": "93Nb", "quadrupole_coupling_size_MHz": 52.9, "highest_NQR_line_MHz": 8.2}, "Nb5": {"Vzz_1e21_V_per_m2": 8.57, "asymmetry": 0.87, "Vzz_axis": "at 70° to its shortest bond (to O)", "isotope": "93Nb", "quadrupole_coupling_size_MHz": 66.3, "highest_NQR_line_MHz": 10.3}, "Nb6": {"Vzz_1e21_V_per_m2": 8.28, "asymmetry": 0.93, "Vzz_axis": "at 75° to its shortest bond (to O)", "isotope": "93Nb", "quadrupole_coupling_size_MHz": 64.1, "highest_NQR_line_MHz": 9.88}, "Nb7": {"Vzz_1e21_V_per_m2": 9.27, "asymmetry": 0.83, "Vzz_axis": "at 90° to its shortest bond (to O)", "isotope": "93Nb", "quadrupole_coupling_size_MHz": 71.8, "highest_NQR_line_MHz": 11.3}, "Nb8": {"Vzz_1e21_V_per_m2": 7.89, "asymmetry": 0.87, "Vzz_axis": "at 76° to its shortest bond (to O)", "isotope": "93Nb", "quadrupole_coupling_size_MHz": 61.1, "highest_NQR_line_MHz": 9.52}, "O1": {"Vzz_1e21_V_per_m2": -3.6, "asymmetry": 0.31, "isotope": "17O", "quadrupole_coupling_size_MHz": 2.23, "highest_NQR_line_MHz": 0.656}, "O2": {"Vzz_1e21_V_per_m2": -3.57, "asymmetry": 0.24, "isotope": "17O", "quadrupole_coupling_size_MHz": 2.21, "highest_NQR_line_MHz": 0.655}, "O3": {"Vzz_1e21_V_per_m2": 2.13, "asymmetry": 0.57, "isotope": "17O", "quadrupole_coupling_size_MHz": 1.32, "highest_NQR_line_MHz": 0.374}, "O4": {"Vzz_1e21_V_per_m2": -2.97, "asymmetry": 0.7, "isotope": "17O", "quadrupole_coupling_size_MHz": 1.84, "highest_NQR_line_MHz": 0.511}, "O5": {"Vzz_1e21_V_per_m2": -3.65, "asymmetry": 0.37, "isotope": "17O", "quadrupole_coupling_size_MHz": 2.26, "highest_NQR_line_MHz": 0.66}, "O6": {"Vzz_1e21_V_per_m2": -3.24, "asymmetry": 0.44, "isotope": "17O", "quadrupole_coupling_size_MHz": 2.01, "highest_NQR_line_MHz": 0.582}, "O7": {"Vzz_1e21_V_per_m2": -3.6, "asymmetry": 0.3, "isotope": "17O", "quadrupole_coupling_size_MHz": 2.23, "highest_NQR_line_MHz": 0.658}, "O8": {"Vzz_1e21_V_per_m2": -3.29, "asymmetry": 0.56, "isotope": "17O", "quadrupole_coupling_size_MHz": 2.04, "highest_NQR_line_MHz": 0.58}, "O9": {"Vzz_1e21_V_per_m2": 1.61, "asymmetry": 0.68, "isotope": "17O", "quadrupole_coupling_size_MHz": 0.995, "highest_NQR_line_MHz": 0.278}, "O10": {"Vzz_1e21_V_per_m2": -1.68, "asymmetry": 0.78, "isotope": "17O", "quadrupole_coupling_size_MHz": 1.04, "highest_NQR_line_MHz": 0.286}, "O11": {"Vzz_1e21_V_per_m2": -3.45, "asymmetry": 0.17, "isotope": "17O", "quadrupole_coupling_size_MHz": 2.14, "highest_NQR_line_MHz": 0.638}, "O12": {"Vzz_1e21_V_per_m2": -3.68, "asymmetry": 0.36, "isotope": "17O", "quadrupole_coupling_size_MHz": 2.28, "highest_NQR_line_MHz": 0.667}}}, "ground_state": {"method": "r²SCAN", "program": "dft", "energy_above_hull_meV_per_atom": 23, "magnetic_order": "none"}, "notes_on_the_results": {"notes": ["By Löwdin's projections, Nb1's d orbitals hold 3.62 electrons, and dxy + dx²−y² − (dxz + dyz)/2 − dz² is −0.62, with z along the axis of Vzz; Nb5's d orbitals hold 3.26 electrons, and dxy + dx²−y² − (dxz + dyz)/2 − dz² is −0.21, with z along the axis of Vzz; Nb7's d orbitals hold 3.26 electrons, and dxy + dx²−y² − (dxz + dyz)/2 − dz² is −0.21, with z along the axis of Vzz. These counts move charge from anions to cations, so they compare only between sites with like neighbours, and to about 0.03 electron. A positive imbalance makes Vzz more positive, but uneven p orbitals, which aren't counted, often outweigh it.", "At Sr1, Sr2, Sr3, O1, O2, O3, O4, O5, O6, O7, O8, O9, O10, O11 and O12, a coarser mesh of k-points may change the gradient by up to a quarter, or by 0.04 × 10²¹ V/m² where it is small.", "Where the asymmetry is near 1, Vzz's sign and axis say little."]}, "run_times": {"this_property": ["r²SCAN single point with electric field gradients, 2 runs (39 atoms): 46 s (120 k-points) and 82 s (196 k-points) on 16 vCPUs (AMD EPYC).", "r²SCAN single point (39 atoms, 180 k-points): 86 s on 16 vCPUs (AMD EPYC).", "Together these used 57 vCPU-minutes."]}}